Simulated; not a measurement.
{"formula": "V2PtGe", "space_group": "P4/mmm", "property": "Bader charges", "method": {"name": "r²SCAN, with Bader's analysis of the density", "program": "our DFT code", "known_error": "In our tests on over 100 crystals, our DFT code's and VASP's mean charges of an element differed by 0.01 e in the median, and by about 0.3 e at most, in perchlorates, where our DFT code's match a calculation with all the electrons."}, "notes": ["A Bader charge is not an oxidation state: in a salt it's usually smaller, and in an alloy it also counts how the atoms share the space.", "Our own script averages the atoms' charges, and gives any maximum of the density on a bond between two like atoms of a non-metal or metalloid to those atoms.", "Electrons between the atoms, as in an electride, count as an atom's unless the density has a maximum there.", "The values leave out spin–orbit coupling.", "The remaining notes are on the crystal's structure and ground state.", "r²SCAN can give a metal moments that are too large, or that the real one lacks, and can choose the wrong order."], "values": {"mean_charges_e": {"V": 0.92, "Pt": -1.53, "Ge": -0.32}, "mean_basin_volumes_Å3": {"V": 10.7, "Pt": 20.5, "Ge": 15.5}}, "structure": {"cell": {"a": 3.743, "c": 4.088}, "sites": [["V", "2e", 0, 0.5, 0.5], ["Pt", "1a", 0, 0, 0], ["Ge", "1c", 0.5, 0.5, 0]], "relaxed_in": "r²SCAN", "starting_structure": "a calculated one from the Alexandria database"}, "ground_state": {"method": "r²SCAN", "program": "our DFT code", "energy_above_hull_meV_per_atom": 34, "magnetic_order": "antiferromagnetic"}, "run_times": {"this_property": ["Our DFT code, r²SCAN single point with Bader charges (4 atoms, 3,600 k-points, spin-polarised): 23 s on 16 vCPUs (AMD EPYC)."]}}